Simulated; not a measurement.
{"formula": "Na2MgF4", "space_group": "Pbam", "property": "electric field gradients and quadrupole couplings", "method": {"name": "r²SCAN", "program": "dft", "known_error": "In our tests on 74 crystals, 83 quadrupole couplings of various elements lay typically 10% from the measured ones, and within 25% four times in five, though small ones can be far off."}, "notes": ["The gradients are for atoms at rest. Vzz is the tensor's principal value of largest size. A coupling is the size of eQVzz/h, for the isotope's tabulated quadrupole moment Q (Stone, IAEA, INDC(NDS)-0833, 2021). A site's number counts its element's sites in the structure's order.", "The remaining notes are on the crystal's structure and ground state.", "The gap of a halide in r²SCAN is typically 25 to 35% too narrow, by our tests."], "caution": "Some of these results are doubtful; see the notes after them.", "structure": {"cell": {"a": 5.512, "b": 9.563, "c": 3.104}, "sites": [["Na", "4g", 0.0662, 0.3191, 0], ["Mg", "2b", 0, 0, 0.5], ["F", "4g", 0.225, 0.0452, 0], ["F", "4h", 0.1337, 0.8112, 0.5]], "relaxed_in": "r²SCAN", "starting_structure": "a calculated one from the Alexandria database"}, "values": {"sites": {"Na": {"Vzz_1e21_V_per_m2": -0.8, "asymmetry": 0.68, "Vzz_axis": "at 45° to its shortest bond (to F)", "isotope": "23Na", "quadrupole_coupling_size_MHz": 2.0, "highest_NQR_line_MHz": 1.08}, "Mg": {"Vzz_1e21_V_per_m2": -1.34, "asymmetry": 0.96, "isotope": "25Mg", "quadrupole_coupling_size_MHz": 6.43, "highest_NQR_line_MHz": 1.71}, "F1": {"Vzz_1e21_V_per_m2": -2.43, "asymmetry": 0.84}, "F2": {"Vzz_1e21_V_per_m2": 1.62, "asymmetry": 0.41}}}, "ground_state": {"method": "r²SCAN", "program": "dft", "energy_above_hull_meV_per_atom": 12, "magnetic_order": "none"}, "notes_on_the_results": {"notes": ["Where the asymmetry is near 1, Vzz's sign and axis say little.", "The remaining notes are on the crystal's structure and ground state.", "Learned potentials relaxed some other structures of this formula and put them higher, and DFT didn't calculate them, so one may still be lower."]}, "run_times": {"this_property": ["r²SCAN single point with electric field gradients (14 atoms, 240 k-points): 12 s on 4 vCPUs (Intel Xeon)."]}}